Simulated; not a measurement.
{"step": "AlH(CH3)2* → Al(CH3)2* + H*", "covered_by": "Cl*, 8 in the cell, or 7.8 a nm²", "face": "IrAl(110)", "about": "Part of a network of reactions for the thermal atomic layer deposition of IrAl on itself. The slab was cut from the crystal at rev-vdW-DF2's lattice (a = 3.006 Å), and is 6.5 Å thick, with its lowest 50% of atoms held and Al and Ir outermost. In rev-vdW-DF2 it had the lowest surface energy, by only 1 to 3%, of 8 endings of 5 low-index faces that aren't polar, each in its smallest cell, at chemical potentials midway between those of the film's equilibria with its two neighbouring solids. In rev-vdW-DF2's tests of this slab with Cl, CO and an adatom, a finer k-mesh than the energies' moved an energy of adsorption by up to 0.04 eV (2.2%), a wider cell (where the site was the same) by 0.02 eV (1.0%), and more held layers by 0.08 eV (4.1%), where the percentages are of those energies' mean size.", "method": "Plane-wave PAW DFT in our DFT code. rev-vdW-DF2 made the structures and vibrations, from starts that learned potentials proposed, and r²SCAN+rVV10, optB88-vdW and RPBE are single points on those structures. optB88-vdW is close kin to rev-vdW-DF2, so their agreement shows little. RPBE has no dispersion, so it binds large fragments too weakly, to the slab and to each other. A star marks what is adsorbed. Energies are electronic, with no zero-point energy unless they say so. PET-MAD ran with D3 dispersion. The slab is Al32Ir32, with its lowest 32 atoms held, in a cell of 1.02 nm² by 25 Å, with a dipole correction. Its k-mesh is 2×2 shifted for structures and 3×3 for energies, which are extrapolated from a Gaussian smearing of 0.2 eV. Each energy had a search for lower electronic states. rev-vdW-DF2's also tested for a magnet, and the other methods have spin only where it found one. In a bond or a structure the slab's atoms are marked (s) and the layer's (l), and z is from the slab's highest atom under the layer alone. Atoms count as bonded within 1.22 times the sum of their covalent radii plus 0.1 Å, and hollows of different stacking aren't told apart. Wavenumbers are with the slab held still, so by the reduced mass the stretch of a bond to one of its atoms is too low, by up to about half where that atom is much the lighter. The layer is held still too, so the stretch of a heavy atom's bond to one of its light atoms can be several times too low. The layer's copies are spectators, and whatever the equation names is added to them. Every structure has that same count, which stay whole on the slab but are arranged anew, and its energy is taken against the layer alone, as its own search arranged it, which needn't be the lowest way. What is added can squeeze the spectators into the rest of a small cell, which can cost more than on a wide face at this coverage. Only a metal atom that is added, bare or in a complex, may bond to spectators, and not if one of its ligands is their like. Any other bond to one counts as another species, and so as another step. Whether such a layer would form, or last at a process's temperature, isn't tested here. Each reactant and product is at its lowest found, in a cell of its own with the whole layer. But AlH(CH3)2* was sought by landing the free molecule, so a lower form may lie behind a barrier. A path may pass through such a form, and the values still count from the given one.", "the_layer_alone_in_rev-vdW-DF2": {"copies_by_their_bonds": {"Cl to 2 Al and 1 Ir": 8}}, "search": "The learned potential PET-MAD began 18 scans and 40 guesses with the bonds half made, tried tops in 64 further arrangements of the spectators, and refined the lowest. A further search put DFT's top on the clean face among the spectators. DFT tried only the lowest few paths, and a lower one may exist. Moves between sites, of the spectators too, are taken to be faster than the step.", "known_errors": ["Against 15 barriers of small molecules on Ru, Rh, Ir and NiAl, derived from measurements (three are those of functionals that match molecular beams, one of them RPBE), the mean absolute error was 0.41 eV (46% of the mean size) in rev-vdW-DF2, 0.50 (55%) in r²SCAN+rVV10, 0.35 (39%) in optB88-vdW and 0.16 (18%) in RPBE. On average rev-vdW-DF2 put the 7 from the gas 0.56 eV (77%) too low, the 5 splittings on the surface 0.29 eV (31%) too low and the 3 recombinations 0.28 eV (22%) too high. In rev-vdW-DF2, 29 differences between them of over 0.2 eV (0.87 on average) were 58% off, and 86% had the right sign. So rev-vdW-DF2 missed our pass mark (0.2 eV and 25%, with differences under 50% off and 85% right in sign). RPBE met it. Trends between faces are barely tested. No measured case had a halogen, a precursor or a large ligand, or was on Mo or a silicide.", "In all 26 whole reactions that were checked against tabulated enthalpies (of metal halides, carbonyls and RuO₄), all four methods put the way from the gaseous precursor to the film too far uphill, by a mean 1.6 to 1.9 eV a molecule (47% to 57% of the mean size). Their spread doesn't show this error, and how it's shared among the steps is unknown.", "That check is of clean faces. Among spectators only two values were checked, water's binding among O on Ru and CO's barrier to burning among O on Rh (with 0.44 of a layer, against the measured 0.5), and the mean absolute error was 0.18 eV (20% of the mean size) in rev-vdW-DF2, 0.33 (37%) in r²SCAN+rVV10, 0.18 (21%) in optB88-vdW and 0.27 (30%) in RPBE. These are too few for a pass.", "A lower arrangement may exist. A fragment that is no step's reactant has seldom had such a start.", "Of 161 random states and tops on covered faces, a search twice as long from another seed found one lower by over 0.1 eV for 29 (18%), by 1.12 eV at most, and only a higher one for 25. It found one for 1 of the 2 that had none.", "In 14 random cases with no spin in the narrower cells, VASP's r²SCAN+rVV10 gave the saddles' heights over their two ends within 0.008 eV of this program's on average (1.0% of their mean size), and 0.04 eV at worst."], "outcome": "The top is a saddle that was converged on DFT's forces, with a negative curvature along its mode. DFT relaxations from its two sides gave the structures before and after it. Those could stop at 0.05 eV/Å, so either may be a shelf and no true minimum. The saddle's mode hardly changes the reacting Al–H distance, so it's mainly another motion, such as a turn, a slide or an approach to the slab.", "top_above_the_reactants_eV": {"covered": {"rev-vdW-DF2": 0.01, "r²SCAN+rVV10": -0.18, "optB88-vdW": 0.14, "RPBE": 0.23, "range": "0.41 eV, 293% of their mean size (0.32 eV without RPBE)"}, "clean": {"rev-vdW-DF2": 0.31, "r²SCAN+rVV10": 0.34, "optB88-vdW": 0.33, "RPBE": 0.31}}, "top_above_the_free_molecule_eV": {"covered": {"rev-vdW-DF2": -1.65, "r²SCAN+rVV10": -2.11, "optB88-vdW": -1.62, "RPBE": -0.46, "range": "1.65 eV, 113% of their mean size (0.49 eV without RPBE)", "signs": "agree"}, "clean": {"rev-vdW-DF2": -2.55, "r²SCAN+rVV10": -2.89, "optB88-vdW": -2.45, "RPBE": -1.82}}, "top_above_the_products_eV": {"covered": {"rev-vdW-DF2": 0.6, "r²SCAN+rVV10": 0.63, "optB88-vdW": 0.62, "RPBE": 1.09, "range": "0.49 eV, 67% of their mean size (0.03 eV without RPBE)"}, "clean": {"rev-vdW-DF2": 0.34, "r²SCAN+rVV10": 0.45, "optB88-vdW": 0.27, "RPBE": 0.25}}, "reaction_energy_eV": {"covered": {"rev-vdW-DF2": -0.58, "r²SCAN+rVV10": -0.82, "optB88-vdW": -0.48, "RPBE": -0.86, "range": "0.38 eV, 55% of their mean size (0.34 eV without RPBE)", "signs": "agree"}, "clean": {"rev-vdW-DF2": -0.04, "r²SCAN+rVV10": -0.11, "optB88-vdW": 0.06, "RPBE": 0.06}}, "rise_of_the_top_from_the_clean_face_eV": {"rev-vdW-DF2": 0.89, "r²SCAN+rVV10": 0.78, "optB88-vdW": 0.83, "RPBE": 1.36, "range": "0.58 eV, 60% of their mean size (0.11 eV without RPBE)", "signs": "agree"}, "rates": {"about": "By transition-state theory, at kT/h over the highest in free energy of the top and the two sides, with no tunnelling, diffusion or count of equivalent paths. Where two fragments meet, a constant is per site, and is to be multiplied by both coverages. The adsorbate's atoms vibrate harmonically on a rigid slab, with imaginary modes and those under 50 cm⁻¹ raised to that, which understates the entropy of what is loosely bound. They leave out the layer's own vibrations and the entropy of its arrangements.", "°C": [200, 300, 400], "forward": {"rev-vdW-DF2_zero_point_change_to_the_top_eV": 0.0, "rev-vdW-DF2_prefactor_over_the_top_at_300_°C_per_s": "1.6e+12", "log10_rate_constant_per_s": {"rev-vdW-DF2": [12.0, 12.1, 12.1], "r²SCAN+rVV10": [13.0, 13.1, 13.1], "optB88-vdW": [10.7, 10.9, 11.1], "RPBE": [9.7, 10.1, 10.4], "range": [3.3, 3.0, 2.7], "range_without_RPBE": [2.3, 2.2, 2.0]}}, "backward": {"rev-vdW-DF2_zero_point_change_to_the_top_eV": -0.01, "rev-vdW-DF2_prefactor_over_the_top_at_300_°C_per_s": "5.0e+11", "log10_rate_constant_per_s": {"rev-vdW-DF2": [5.4, 6.5, 7.3], "r²SCAN+rVV10": [4.0, 5.5, 6.6], "optB88-vdW": [5.2, 6.3, 7.1], "RPBE": [0.2, 2.2, 3.6], "range": [5.2, 4.3, 3.7], "range_without_RPBE": [1.4, 1.0, 0.7]}}, "from_the_gas": {"about": "Of an ideal gas that is trapped at every collision, and then either leaves or takes this step, on 15 sites a nm². It assumes a free way to where the path begins, which may be a ready hole in the layer, so the real chance may be orders of magnitude lower.", "collisions_per_site_and_s_at_10_Pa": [11000.0, 9600.0, 8900.0], "log10_chance_per_collision_if_the_way_in_is_free": {"rev-vdW-DF2": [0.0, 0.0, 0.0], "r²SCAN+rVV10": [0.0, 0.0, 0.0], "optB88-vdW": [0.0, 0.0, 0.0], "RPBE": [-2.4, -3.0, -3.4], "range": [2.4, 3.0, 3.4], "range_without_RPBE": [0.0, 0.0, 0.0]}}}, "in_rev-vdW-DF2": {"apart": {"AlH(CH3)2*": "H to 1 Ir; Al to a spectator's Cl", "Al(CH3)2*": "it lies clear of the slab; Al to a spectator's Cl (×2)", "H*": "H to 1 Ir"}, "along_the_path": {"before": {"eV_against_the_top_on_the_structures_mesh": 0.0, "parting_Al1–H10_Å": 1.89, "bonded": "Al to 1 Ir; H to 1 Ir; Al to a spectator's Cl"}, "top": {"eV_against_the_top_on_the_structures_mesh": 0.0, "parting_Al1–H10_Å": 1.89, "bonded": "Al to 1 Ir; H to 1 Ir; Al to a spectator's Cl"}, "after": {"eV_against_the_top_on_the_structures_mesh": -0.5, "parting_Al1–H10_Å": 2.92, "bonded": "H to 1 Ir; Al to a spectator's Cl (×2)"}}, "at_the_top": {"bonds_to_the_slab_Å": {"Al1–Ir(s)": [3.06], "H10–Ir(s)": [1.65]}, "own_bonds_Å": {"Al1–C2": 1.96, "Al1–C6": 1.96, "Al1–H10": 1.89}, "bader_charge_e": 0.45, "bader_charges_e": {"Al1": 2.24, "C2": -0.69, "C6": -0.73}, "work_function_eV": {"the_layer_alone": 5.58, "with_it": 5.43}, "wavenumbers_cm-1": "68 106 121 142 154 186 208 218 246 406 575 579 608 667 683 712 824 1169 1180 1389 1397 1397 1406 1914 2921 2924 2985 2996 3040 3066", "to_the_nearest_spectators_Å": ["Al1–Cl(l) 2.30", "H9–Cl(l) 2.58", "C2–Cl(l) 3.21"], "structure_Å": "Al1 0.00 0.00 2.71; C2 0.97 -1.12 4.01; H3 2.05 -1.18 3.86; H4 0.56 -2.14 4.07; H5 0.79 -0.63 4.98; C6 -1.71 0.65 3.39; H7 -2.19 -0.18 3.94; H8 -1.49 1.45 4.12; H9 -2.45 1.05 2.69; H10 0.17 -1.23 1.28; Ir(s) -0.22 -0.74 -0.25; Cl(l) 1.43 1.72 2.18; Cl(l) -4.49 2.39 1.83; Cl(l) 2.22 -3.03 1.76"}}, "notes": ["AlH(CH3)2* is bound differently on the clean face (Al to 2 Al and 2 Ir; H to 1 Ir), so the two faces' values are of unlike states.", "Al(CH3)2* is bound differently on the clean face (Al to 2 Al and 2 Ir; C to 1 Ir), so the two faces' values are of unlike states.", "On the clean face, the Al–H distance is already 2.11 Å in the minimum before the saddle, which is past what counts as a bond. ", "The two faces' tops are bound in unlike ways, so their difference includes a change of path.", "Where a top lies below the reactants or the products, the barrier is only the rise to the higher of those."], "doubts": ["The barrier to getting through the layer from the gas has no estimate here, and may be what limits this step.", "Some of these results are doubtful; see the notes after them."], "notes_on_the_results": {"doubts": ["In rev-vdW-DF2 2 of 5 starts of AlH(CH3)2* didn't stay as they were. The lowest of those became Al(CH3)2* + H*, 0.32 eV below the given state, which may be short-lived.", "On PET-MAD 11 of 56 starts of AlH(CH3)2* broke up, so it may split where it reaches the slab, as most of those starts put it in a ready hole in the layer. Its state is only the lowest that stayed whole.", "AlH(CH3)2* on the clean face is 0.72 eV higher in rev-vdW-DF2 in the lowest pose found with no bond past the usual limit.", "On PET-MAD 61 of 112 starts of AlH(CH3)2* on the clean face broke up, so it may split as it lands. Its state is only the lowest that stayed whole.", "On a rigid slab the saddle has no imaginary mode, so its lowest one is left out of the rates."]}, "run_times": ["a search for a fragment's layers with the learned potential PET-MAD (80 atoms): 2,032 s on 16 vCPUs (AMD EPYC).", "anneals by molecular dynamics, and relaxations with a learned potential, and not DFT (72 atoms): 93 s on one shared H100.", "relaxations with a learned potential, and not DFT (72 atoms): 2 s on one shared H100.", "rev-vdW-DF2 relaxation of a slab in our DFT code, 4 runs (72 atoms): 51 to 165 s each on 16 vCPUs (AMD EPYC, Intel Xeon).", "rev-vdW-DF2 single point on a slab in our DFT code, with a search for lower electronic states, 4 runs (72 to 82 atoms): 19 to 331 s each on 16 vCPUs (AMD EPYC).", "a search for a fragment's poses with the learned potential PET-MAD (74 atoms): 542 s on 16 vCPUs (AMD EPYC).", "a search for a step's saddles with the learned potential PET-MAD, 3 runs (74 to 82 atoms): 717 to 994 s each on 16 vCPUs (AMD EPYC, Intel Xeon).", "a search for a fragment's poses among spectators with the learned potential PET-MAD (82 atoms): 529 s on 16 vCPUs (AMD EPYC).", "rev-vdW-DF2 search for a saddle and its ends in our DFT code, with the learned potential PET-MAD choosing the steps, 2 runs (82 atoms): 290 to 406 s each on 16 vCPUs (AMD EPYC, Intel Xeon).", "r²SCAN+rVV10 single point on a slab in our DFT code, with a search for lower electronic states, 2 runs (72 to 82 atoms): 101 to 133 s each on 16 vCPUs (AMD EPYC).", "optB88-vdW single point on a slab in our DFT code, with a search for lower electronic states, 2 runs (72 to 82 atoms): 43 to 66 s each on 16 vCPUs (AMD EPYC, Intel Xeon).", "RPBE single point on a slab in our DFT code, with a search for lower electronic states, 2 runs (72 to 82 atoms): 35 to 58 s each on 16 vCPUs (AMD EPYC, Intel Xeon).", "rev-vdW-DF2 force constants of an adsorbate by finite differences in our DFT code, 2 runs (82 atoms): 466 to 527 s each on 16 vCPUs (AMD EPYC, Intel Xeon)."]}